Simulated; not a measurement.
{"formula": "Pd3Se2", "space_group": "R32", "property": "shifts of the vibrations at Γ with pressure", "method": {"name": "harmonic modes at Γ, from force constants by perturbation theory in r²SCAN, in cells with 2% less and more volume, with the shape and atoms relaxed", "program": "The DFT code, with our own scripts for the modes and their slopes", "known_error": "In our only test on a metal, Sb, the slope was nearly twice the measured one, while in 14 insulators without moments, half of 62 measured slopes, all under 10 cm⁻¹ per GPa, were met within 0.4."}, "notes": ["A Grüneisen parameter is −d ln ν/d ln V, and a slope is that times the frequency over the bulk modulus, both at zero pressure and 0 K.", "In our tests, two codes' Grüneisen parameters differed by up to 0.15 for lines above 170 cm⁻¹, and mostly by up to 0.4 for those from 90 to 150, and none under 90 was compared. For a line near 90 cm⁻¹ that pressure softens fast, they were −5.9 and −4.4.", "In our tests on 20 non-magnetic metals in r²SCAN, 1.5 times the k-points along each axis changed the highest line's Grüneisen parameter by 3% or less in 18, and by 10 and 14% in the other two.", "The k-points can move a metal's low modes far: in our tests a denser mesh raised one by half in one metal, and made a large imaginary one real in another."], "caution": "Some of these results are doubtful; see the notes after them.", "values": {"highest_mode_slope_cm-1_per_GPa": 3.8, "highest_mode_gruneisen_parameter": 1.75, "least_gruneisen_parameter_of_modes_from_50_cm-1": 0.92, "modes": [{"frequency_cm-1": 116, "symmetry": "A2", "allowed_in": "infrared", "gruneisen_parameter": 1.6, "slope_cm-1_per_GPa": 1.9, "kinetic_energy_and_motion": "Pd 99%"}, {"frequency_cm-1": 127, "symmetry": "E", "allowed_in": "Raman and infrared", "gruneisen_parameter": 1.4, "slope_cm-1_per_GPa": 1.8, "kinetic_energy_and_motion": "Pd 80%, Se 20%"}, {"frequency_cm-1": 129, "symmetry": "A1", "allowed_in": "Raman", "gruneisen_parameter": 1.1, "slope_cm-1_per_GPa": 1.4, "kinetic_energy_and_motion": "Se 66%, Pd 34%"}, {"frequency_cm-1": 140, "symmetry": "E", "allowed_in": "Raman and infrared", "gruneisen_parameter": 2.0, "slope_cm-1_per_GPa": 2.8, "kinetic_energy_and_motion": "Pd 54%, Se 46%"}, {"frequency_cm-1": 170, "symmetry": "E", "allowed_in": "Raman and infrared", "gruneisen_parameter": 2.48, "slope_cm-1_per_GPa": 4.3, "kinetic_energy_and_motion": "Se 60%, Pd 40%; stretches Pd–Se"}, {"frequency_cm-1": 177, "symmetry": "A2", "allowed_in": "infrared", "gruneisen_parameter": 0.92, "slope_cm-1_per_GPa": 1.7, "kinetic_energy_and_motion": "Se 66%, Pd 34%; stretches Pd–Se"}, {"frequency_cm-1": 211, "symmetry": "E", "allowed_in": "Raman and infrared", "gruneisen_parameter": 2.36, "slope_cm-1_per_GPa": 5.1, "kinetic_energy_and_motion": "Pd 59%, Se 41%; stretches Pd–Se"}, {"frequency_cm-1": 212, "symmetry": "A1", "allowed_in": "Raman", "gruneisen_parameter": 1.75, "slope_cm-1_per_GPa": 3.8, "kinetic_energy_and_motion": "Pd 66%, Se 34%; stretches Pd–Se"}], "bulk_modulus_GPa": 97, "percent_change_of_axes_for_1_percent_of_volume": {"a": 0.31, "c": 0.39}}, "structure": {"cell": {"a": 6.458, "c": 7.854}, "sites": [["Pd", "9d", 0.2504, 0, 0], ["Se", "6c", 0, 0, 0.2528]], "relaxed_in": "r²SCAN", "starting_structure": "a calculated one from the Open Quantum Materials Database"}, "ground_state": {"method": "r²SCAN", "program": "dft", "energy_above_hull_meV_per_atom": 16, "magnetic_order": "none"}, "notes_on_the_results": {"notes": ["If it's really a metal, free electrons largely hide the infrared lines.", "A separate calculation of its harmonic spectrum, by frozen waves, found no imaginary mode at its own wavevectors.", "The remaining notes are on the crystal's structure and ground state.", "Learned potentials relaxed some other structures of this formula and put them higher, and DFT didn't calculate them, so one may still be lower."]}, "run_times": {"this_property": ["r²SCAN relaxation in a fixed cell, 5 runs (5 atoms, 1,024 k-points): from 8 s (1 step) to 33 s (4 steps) on 16 vCPUs, summing to 75 s.", "r²SCAN DFPT Γ-point phonons with their ground state, 3 runs (5 atoms, 1,024 k-points): 5.2 to 9.9 min each on 16 vCPUs (Intel Xeon), summing to 22 min.", "Together these used 6.2 vCPU-hours."]}}